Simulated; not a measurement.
{"formula": "Eu(BH4)2", "space_group": "Pbcn", "property": "electric field gradients and quadrupole couplings", "method": {"name": "r²SCAN", "program": "dft", "known_error": "In our tests on 74 crystals, none a known magnet or with a U, 83 quadrupole couplings lay typically 10% from the measured ones, but small ones can be far off, and in four salts with nearly degenerate d orbitals Fe's Mössbauer splittings were mostly 1.6 to 3 times too large."}, "notes": ["The gradients are for atoms at rest. Vzz is the tensor's principal value of largest size. A coupling is the size of eQVzz/h, for the isotope's tabulated quadrupole moment Q (Stone, IAEA, INDC(NDS)-0833, 2021). A site's number counts its element's sites in the structure's order.", "Spin–orbit coupling is left out, which can move the gradients at and beside Eu. In our tests it moved some heavy elements' by next to nothing, and Bi's in Bi₂Se₃ by over half.", "We haven't compared a gradient at Eu with measurement, so the known error doesn't cover it.", "The gradients are those of the magnetic state, whose order, uneven filling of the orbitals or slight distortion can give a site a gradient or an asymmetry that the structure's symmetry forbids. Where it makes a site's atoms differ, the largest is given. An NQR line leaves out the hyperfine field of that order, which would split it.", "Our tests had no ²H.", "The remaining notes are on the crystal's structure and ground state.", "r²SCAN can make the volume of a compound of divalent Eu 5% too small.", "r²SCAN puts europium's filled 4f states too high, so the real gap may be much wider than r²SCAN's.", "r²SCAN can choose the wrong magnetic order, or give one to a crystal that really has none."], "caution": "The crystal's structure or ground state is in some doubt; see the notes after the results.", "structure": {"cell": {"a": 6.654, "b": 8.569, "c": 7.368}, "sites": [["Eu", "4c", 0, 0.1362, 0.25], ["B", "8d", 0.2546, 0.4009, 0.0938], ["H", "8d", 0.1662, 0.319, 0.985], ["H", "8d", 0.2843, -0.0372, 0.5622], ["H", "8d", 0.2094, 0.3734, 0.2509], ["H", "8d", 0.0637, 0.1228, 0.5838]], "relaxed_in": "r²SCAN", "starting_structure": "a calculated one from the Materials Project"}, "values": {"sites": {"Eu": {"Vzz_1e21_V_per_m2": 7.58, "asymmetry": 0.38, "isotope": "151Eu", "quadrupole_coupling_size_MHz": 166, "highest_NQR_line_MHz": 48.3}, "B": {"Vzz_1e21_V_per_m2": 0.28, "asymmetry": 0.33, "Vzz_axis": "at 58° to the line to its nearest atom, an H", "isotope": "11B", "quadrupole_coupling_size_MHz": 0.279, "highest_NQR_line_MHz": 0.142}, "H1": {"Vzz_1e21_V_per_m2": 1.78, "asymmetry": 0.12, "isotope": "2H", "quadrupole_coupling_size_MHz": 0.123, "highest_NQR_line_MHz": 0.096}, "H2": {"Vzz_1e21_V_per_m2": 1.78, "asymmetry": 0.11, "isotope": "2H", "quadrupole_coupling_size_MHz": 0.123, "highest_NQR_line_MHz": 0.095}, "H3": {"Vzz_1e21_V_per_m2": 1.81, "asymmetry": 0.16, "isotope": "2H", "quadrupole_coupling_size_MHz": 0.125, "highest_NQR_line_MHz": 0.099}, "H4": {"Vzz_1e21_V_per_m2": 1.68, "asymmetry": 0.13, "isotope": "2H", "quadrupole_coupling_size_MHz": 0.116, "highest_NQR_line_MHz": 0.091}}}, "ground_state": {"method": "r²SCAN", "program": "dft", "energy_above_hull_meV_per_atom": 6, "magnetic_order": "ferromagnetic"}, "notes_on_the_results": {"notes": ["By Löwdin's projections, B's p orbital along the axis of Vzz holds 0.88 electrons, and the two across it 0.95 each on average. These counts move charge from anions to cations, so they compare only between sites with like neighbours, and to about 0.03 electron. In our tests an imbalance of under 0.2 electron followed the gradient poorly.", "The remaining notes are on the crystal's structure and ground state.", "The crystal lies 6 meV per atom above another structure of this formula, one built by analogy with a form of CaB₂H₈, in space group C2/c."]}, "run_times": {"this_property": ["r²SCAN single point with electric field gradients (44 atoms, 96 k-points, spin-polarised): 27 s on 16 vCPUs (AMD EPYC).", "r²SCAN single point (44 atoms, 96 k-points, spin-polarised): 43 s on 16 vCPUs (AMD EPYC).", "Together these used 19 vCPU-minutes."]}}